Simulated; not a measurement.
{"formula": "LaMnAgGe2", "space_group": "I-4m2", "property": "electric field gradients and quadrupole couplings", "method": {"name": "r²SCAN", "program": "dft", "known_error": "In our tests on 74 crystals, none a known magnet or with a U, 83 quadrupole couplings lay typically 10% from the measured ones, but small ones can be far off, and in four salts with nearly degenerate d orbitals Fe's Mössbauer splittings were mostly 1.6 to 3 times too large."}, "notes": ["The gradients are for atoms at rest. Vzz is the tensor's principal value of largest size. A coupling is the size of eQVzz/h, for the isotope's tabulated quadrupole moment Q (Stone, IAEA, INDC(NDS)-0833, 2021).", "The gradients are those of the magnetic state, whose order, uneven filling of the orbitals or slight distortion can give a site a gradient or an asymmetry that the structure's symmetry forbids. Where it makes a site's atoms differ, the largest is given. An NQR line leaves out the hyperfine field of that order, which would split it.", "The remaining notes are on the crystal's structure and ground state.", "r²SCAN can give a metal moments that are too large, or that the real one lacks, and can choose the wrong order."], "caution": "Some of these results are doubtful; see the notes after them.", "values": {"sites": {"La": {"Vzz_1e21_V_per_m2": 3.02, "asymmetry": 0.0, "isotope": "139La", "quadrupole_coupling_size_MHz": 15.1, "highest_NQR_line_MHz": 3.23}, "Mn": {"Vzz_1e21_V_per_m2": -2.08, "asymmetry": 0.0, "Vzz_axis": "along c", "isotope": "55Mn", "quadrupole_coupling_size_MHz": 16.6, "highest_NQR_line_MHz": 4.97}, "Ag": {"Vzz_1e21_V_per_m2": -0.39, "asymmetry": 0.0}, "Ge": {"Vzz_1e21_V_per_m2": 8.82, "asymmetry": 0.71, "isotope": "73Ge", "quadrupole_coupling_size_MHz": 41.8, "highest_NQR_line_MHz": 6.67}}}, "structure": {"cell": {"a": 4.322, "c": 10.936}, "sites": [["La", "2a", 0, 0, 0], ["Mn", "2c", 0, 0.5, 0.25], ["Ag", "2d", 0, 0.5, 0.75], ["Ge", "4e", 0, 0, 0.3847]], "relaxed_in": "r²SCAN", "starting_structure": "a calculated one from the Open Quantum Materials Database"}, "ground_state": {"method": "r²SCAN", "program": "dft", "energy_above_hull_meV_per_atom": 26, "magnetic_order": "ferromagnetic"}, "notes_on_the_results": {"notes": ["By Löwdin's projections, Mn's d orbitals hold 5.52 electrons, and dxy + dx²−y² − (dxz + dyz)/2 − dz² is −0.03, with z along the axis of Vzz. These counts move charge from anions to cations, so they compare only between sites with like neighbours, and to about 0.03 electron. A positive imbalance makes Vzz more positive, but uneven p orbitals, which aren't counted, often outweigh it.", "At La, Ag and Ge, a coarser mesh of k-points may change the gradient by up to a quarter, or by 0.04 × 10²¹ V/m² where it is small."]}, "run_times": {"this_property": ["r²SCAN single point with electric field gradients (5 atoms, 4,000 k-points, spin-polarised): 60 s on 16 vCPUs (AMD EPYC).", "r²SCAN single point with electric field gradients (5 atoms, 1,944 k-points, spin-polarised): 65 s on 4 vCPUs (AMD EPYC).", "r²SCAN single point (5 atoms, 864 k-points, spin-polarised): 52 s on 4 vCPUs (AMD EPYC).", "Together these used 24 vCPU-minutes."]}}